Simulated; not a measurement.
{"formula": "Bi2Ge2Te5", "space_group": "P-3m1", "property": "spin–orbit splittings at the band edges", "method": {"name": "r²SCAN with spin–orbit coupling", "program": "dft", "known_error": "In our tests on 11 semiconductors with no atom heavier than tellurium, r²SCAN's split-off energies were typically 5% under the measured ones (in Carrier and Wei, arXiv:cond-mat/0403409), while its gaps are usually too narrow, and its spin splittings have had only one test against measurement (Sakano et al., arXiv:1205.3005)."}, "notes": ["The bands, and so the gap, were made self-consistent with spin–orbit coupling, with no atom moved.", "The remaining notes are on the crystal's structure and ground state.", "Without spin–orbit coupling, the gap in r²SCAN+rVV10 of a compound of Pb, Bi or Po can be far wider than the real one, as it is in PbTe and Bi₂Te₃.", "With spin–orbit coupling a gap in r²SCAN+rVV10 is usually too narrow, so it needn't be nearer the real one than the gap without."], "values": {"r²SCAN_gap_without_the_coupling_eV": 0.75, "r²SCAN_gap_with_the_coupling_eV": 0.0}, "structure": {"cell": {"a": 4.303, "c": 17.429}, "sites": [["Bi", "2c", 0, 0, 0.3124], ["Ge", "2d", "1/3", "2/3", 0.0966], ["Te", "1a", 0, 0, 0], ["Te", "2d", "1/3", "2/3", 0.4133], ["Te", "2d", "1/3", "2/3", 0.8087]], "relaxed_in": "r²SCAN+rVV10", "starting_structure": "a calculated one from the Materials Project"}, "ground_state": {"method": "r²SCAN+rVV10", "program": "dft", "energy_above_hull_meV_per_atom": 35, "magnetic_order": "none"}, "notes_on_the_results": {"notes": ["With the coupling any gap is under 0.05 eV in this functional, so there are no band edges to tell of.", "HSE06 with the coupling keeps a gap, of 0.12 eV."]}, "run_times": {"this_property": ["r²SCAN single point, 2 runs (9 atoms): 9 s (36 k-points) and 11 s (225 k-points) on 4 vCPUs (AMD EPYC).", "r²SCAN single point with band energies, 3 runs (9 atoms, 98 k-points): from 12 s (bands at 23 k-points) to 23 s (bands at 71 k-points) on 4 vCPUs (AMD EPYC), summing to 51 s.", "r²SCAN+SOC single point with band energies (9 atoms, 98 k-points, with a search for the band edges over many further k-points): 15 s on 16 vCPUs (AMD EPYC).", "Together these used 8.7 vCPU-minutes."]}}